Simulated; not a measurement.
{"series": "H in the O vacancy + H on a nearby anion → the vacancy + H₂, in a cell of charge +2, at the vacancy that O137 leaves in a stack of orthorhombic HfO₂(100) on amorphous SiO₂, and in stacks of the same bonding, by the share of Zr among Hf and Zr", "what_changes": "the share of Zr among Hf and Zr", "about": "These values are gathered from the members' own records, and the series may have further members that aren't given here. A pair of members is compared in the methods that have both. The methods disagree on it if two put it in opposite orders, each by more than any stated margin, and it's otherwise too close to tell if one is within that margin. Signs are counted likewise. A percentage is null where the mean size is within the margin. Agreement between methods doesn't show that they're right.", "quantities": [{"quantity": "the barrier from the start, in eV", "methods_and_checks": ["Plane-wave PAW DFT, with waves that fade out about a cutoff of 510 eV and end at 561, the one k-point (¼, ¼, ¼) and 0.01 eV of Gaussian smearing. A learned potential proposed each route, and r²SCAN and HSE06 each relaxed its ends and its elastic band, unless a member's note says otherwise. The other hybrids are single points on HSE06's path, and the other functionals on r²SCAN's. Each member has its own lowest route, so the partner atoms can differ, as well as what the series changes. A route has a start and an end. Each is this route's own local minimum, with the reactants or the products side by side, and their lowest form can lie well under it. Against 10 measured activation energies of H₂'s reaction with dangling bonds and of the H's loss, with zero-point terms, HSE06 was 0.35 eV off on average (16% of their size). That missed our marks, but beat predicting no change between like cases. The others' mean misses were: HISS 0.36 eV (17%), r²SCAN 0.39 eV (18%). At the Si and Ge of a channel, its barriers counted from H₂ in the gas were on average 0.33 eV too low (21%), and its energies to free an H atom 0.48 eV too high (18%). Some of the measured barriers count from H₂ dissolved in the oxide, which could move that first error by 0.1 eV (6%) either way. Those are all in Si, SiGe, SiC or SiO₂, and no other material's, passivant's or step's energy was checked."], "members": [{"member": "0%: a vacancy of O, with orthorhombic HfO₂", "HSE06": 1.12, "HISS": 1.25, "r²SCAN": 1.03}, {"member": "50%: a vacancy of O, with orthorhombic Hf₀.₅Zr₀.₅O₂", "note": "The two paths differ in whether Hf49–H263 changes, so some of the functionals' spread may come from that.", "HSE06": 1.12, "HISS": 1.26, "r²SCAN": 1.04}], "agreement": {"margin": 0.05, "all methods": {"on_each_member's_sign": {"agree": 2, "disagree": 0}, "on_each_pair's_order": {"agree": 0, "disagree": 0, "too_close_to_tell": 1}}, "HISS against HSE06": {"on_each_member's_sign": {"agree": 2, "disagree": 0}, "on_each_pair's_order": {"agree": 0, "disagree": 0, "too_close_to_tell": 1}, "mean_difference": 0.135, "mean_absolute_difference_as_percent_of_the_mean_size": 12.1, "mean_absolute_difference_in_changes_between_members_as_percent_of_their_mean_size": null}, "r²SCAN against HSE06": {"on_each_member's_sign": {"agree": 2, "disagree": 0}, "on_each_pair's_order": {"agree": 0, "disagree": 0, "too_close_to_tell": 1}, "mean_difference": -0.085, "mean_absolute_difference_as_percent_of_the_mean_size": 7.6, "mean_absolute_difference_in_changes_between_members_as_percent_of_their_mean_size": null}}}, {"quantity": "the reverse barrier, in eV", "methods_and_checks": ["Plane-wave PAW DFT, with waves that fade out about a cutoff of 510 eV and end at 561, the one k-point (¼, ¼, ¼) and 0.01 eV of Gaussian smearing. A learned potential proposed each route, and r²SCAN and HSE06 each relaxed its ends and its elastic band, unless a member's note says otherwise. The other hybrids are single points on HSE06's path, and the other functionals on r²SCAN's. Each member has its own lowest route, so the partner atoms can differ, as well as what the series changes. A route has a start and an end. Each is this route's own local minimum, with the reactants or the products side by side, and their lowest form can lie well under it. Against 10 measured activation energies of H₂'s reaction with dangling bonds and of the H's loss, with zero-point terms, HSE06 was 0.35 eV off on average (16% of their size). That missed our marks, but beat predicting no change between like cases. The others' mean misses were: HISS 0.36 eV (17%), r²SCAN 0.39 eV (18%). At the Si and Ge of a channel, its barriers counted from H₂ in the gas were on average 0.33 eV too low (21%), and its energies to free an H atom 0.48 eV too high (18%). Some of the measured barriers count from H₂ dissolved in the oxide, which could move that first error by 0.1 eV (6%) either way. Those are all in Si, SiGe, SiC or SiO₂, and no other material's, passivant's or step's energy was checked."], "members": [{"member": "0%: a vacancy of O, with orthorhombic HfO₂", "HSE06": 0.24, "HISS": 0.28, "r²SCAN": 0.25}, {"member": "50%: a vacancy of O, with orthorhombic Hf₀.₅Zr₀.₅O₂", "note": "The two paths differ in whether Hf49–H263 changes, so some of the functionals' spread may come from that.", "HSE06": 0.26, "HISS": 0.3, "r²SCAN": 0.26}], "agreement": {"margin": 0.05, "all methods": {"on_each_member's_sign": {"agree": 2, "disagree": 0}, "on_each_pair's_order": {"agree": 0, "disagree": 0, "too_close_to_tell": 1}}, "HISS against HSE06": {"on_each_member's_sign": {"agree": 2, "disagree": 0}, "on_each_pair's_order": {"agree": 0, "disagree": 0, "too_close_to_tell": 1}, "mean_difference": 0.04, "mean_absolute_difference_as_percent_of_the_mean_size": 16.0, "mean_absolute_difference_in_changes_between_members_as_percent_of_their_mean_size": null}, "r²SCAN against HSE06": {"on_each_member's_sign": {"agree": 2, "disagree": 0}, "on_each_pair's_order": {"agree": 0, "disagree": 0, "too_close_to_tell": 1}, "mean_difference": 0.005, "mean_absolute_difference_as_percent_of_the_mean_size": 2.0, "mean_absolute_difference_in_changes_between_members_as_percent_of_their_mean_size": null}}}, {"quantity": "the reaction energy, in eV", "methods_and_checks": ["Plane-wave PAW DFT, with waves that fade out about a cutoff of 510 eV and end at 561, the one k-point (¼, ¼, ¼) and 0.01 eV of Gaussian smearing. A learned potential proposed each route, and r²SCAN and HSE06 each relaxed its ends and its elastic band, unless a member's note says otherwise. The other hybrids are single points on HSE06's path, and the other functionals on r²SCAN's. Each member has its own lowest route, so the partner atoms can differ, as well as what the series changes. A route has a start and an end. Each is this route's own local minimum, with the reactants or the products side by side, and their lowest form can lie well under it. Against 10 measured activation energies of H₂'s reaction with dangling bonds and of the H's loss, with zero-point terms, HSE06 was 0.35 eV off on average (16% of their size). That missed our marks, but beat predicting no change between like cases. The others' mean misses were: HISS 0.36 eV (17%), r²SCAN 0.39 eV (18%). At the Si and Ge of a channel, its barriers counted from H₂ in the gas were on average 0.33 eV too low (21%), and its energies to free an H atom 0.48 eV too high (18%). Some of the measured barriers count from H₂ dissolved in the oxide, which could move that first error by 0.1 eV (6%) either way. Those are all in Si, SiGe, SiC or SiO₂, and no other material's, passivant's or step's energy was checked."], "members": [{"member": "0%: a vacancy of O, with orthorhombic HfO₂", "HSE06": 0.87, "HISS": 0.97, "r²SCAN": 0.78}, {"member": "50%: a vacancy of O, with orthorhombic Hf₀.₅Zr₀.₅O₂", "note": "The two paths differ in whether Hf49–H263 changes, so some of the functionals' spread may come from that.", "HSE06": 0.86, "HISS": 0.96, "r²SCAN": 0.78}], "agreement": {"margin": 0.05, "all methods": {"on_each_member's_sign": {"agree": 2, "disagree": 0}, "on_each_pair's_order": {"agree": 0, "disagree": 0, "too_close_to_tell": 1}}, "HISS against HSE06": {"on_each_member's_sign": {"agree": 2, "disagree": 0}, "on_each_pair's_order": {"agree": 0, "disagree": 0, "too_close_to_tell": 1}, "mean_difference": 0.1, "mean_absolute_difference_as_percent_of_the_mean_size": 11.6, "mean_absolute_difference_in_changes_between_members_as_percent_of_their_mean_size": null}, "r²SCAN against HSE06": {"on_each_member's_sign": {"agree": 2, "disagree": 0}, "on_each_pair's_order": {"agree": 0, "disagree": 0, "too_close_to_tell": 1}, "mean_difference": -0.085, "mean_absolute_difference_as_percent_of_the_mean_size": 9.8, "mean_absolute_difference_in_changes_between_members_as_percent_of_their_mean_size": null}}}]}